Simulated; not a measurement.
{"formula": "MgHg3Se4", "space_group": "P-43m", "property": "Seebeck coefficient against doping and temperature", "of": {"carriers": "electrons"}, "method": {"name": "Boltzmann equation at a constant relaxation time, on r²SCAN's bands with spin–orbit coupling and without rVV10", "program": "The DFT code and BoltzTraP2 26.3.1", "known_error": "In our tests on 18 doped crystals with gaps under 1 eV in r²SCAN, it missed 76 measured coefficients by 24 μV/K in the median, and nine in ten by under 100."}, "notes": ["BoltzTraP2 interpolated the bands from 95 k-points that symmetry leaves distinct, and misses further points near the edges by about 2 meV.", "The undoped values hang on the gap, and the coefficient above all on the assumption that electrons and holes have the same relaxation time. At 300 K they hold only for a perfect crystal, since a real one's defects can outnumber so few carriers.", "Each mass is that of one parabolic band with as many electrons and the same conductivity or Seebeck coefficient. Those are of the electrons alone, and count the undoped crystal's own among them.", "While one sign of carrier conducts, the coefficient depends on how the relaxation time changes with energy, and not on its length. The second set of values has scattering in proportion to the density of states, which in doped crystals missed measurements by more, nearly always falling short, and sometimes had the wrong sign.", "Doping only moves the Fermi level in the static crystal's bands, which is crude at 10²¹ per cm³. Phonon drag and polarons are left out, and whether the crystal can be so doped or so heated isn't calculated.", "The remaining notes are on the crystal's structure and ground state.", "The ground state's two gaps alone don't show whether spin–orbit coupling has inverted the bands."], "caution": "Some of these results are doubtful; see the notes after them.", "values": {"net_doping_per_cm3": [1e+18, 1e+19, 1e+20, 1e+21], "seebeck_coefficient_microvolt_per_K": {"300 K": [-122, -45, null, null], "600 K": [-165, -89, null, null], "900 K": [-122, -120, null, null]}, "seebeck_coefficient_with_scattering_by_density_of_states_microvolt_per_K": {"300 K": [-59, -6, null, null], "600 K": [-104, -20, null, null], "900 K": [-86, -40, null, null]}, "conductivity_over_relaxation_time_1e18_per_ohm_m_s": {"300 K": [0.47, 2.8, null, null], "600 K": [0.56, 2.7, null, null], "900 K": [1.3, 2.6, null, null]}, "undoped_seebeck_coefficient_microvolt_per_K": {"300 K": -312, "600 K": -160, "900 K": -115}, "undoped_seebeck_coefficient_with_scattering_by_density_of_states_microvolt_per_K": {"300 K": -307, "600 K": -138, "900 K": -93}, "undoped_conductivity_over_relaxation_time_1e18_per_ohm_m_s": {"300 K": 0.018, "600 K": 0.37, "900 K": 1.2}, "undoped_carriers_of_each_sign_per_cm3": {"300 K": 3e+16, "600 K": 8.6e+17, "900 K": 3.7e+18}, "fermi_level_above_the_conduction_band_bottom_eV": {"300 K": [0.07, 0.25, null, null], "600 K": [0.05, 0.24, null, null], "900 K": [0.1, 0.22, null, null]}, "conductivity_mass_in_electron_masses": {"300 K": [0.059, 0.099, null, null], "600 K": [0.074, 0.1, null, null], "900 K": [0.098, 0.12, null, null]}, "seebeck_mass_in_electron_masses": {"300 K": [0.046, 0.069, null, null], "600 K": [0.055, 0.073, null, null], "900 K": [0.069, 0.079, null, null]}, "highest_power_factor_over_relaxation_time_1e10_W_per_m_K2_s": {"300 K": 0.7, "600 K": 2.1, "900 K": 4.3}, "doping_at_that_power_factor_per_cm3": {"300 K": 9e+17, "600 K": 7e+18, "900 K": 3e+19}, "seebeck_coefficient_at_that_power_factor_microvolt_per_K": {"300 K": -128, "600 K": -100, "900 K": -83}, "with_a_coefficient_of_at_least_100_microvolt_per_K": {"highest_power_factor_over_relaxation_time_1e10_W_per_m_K2_s": {"900 K": 4.2}, "doping_at_that_power_factor_per_cm3": {"900 K": 2e+19}, "seebeck_coefficient_at_that_power_factor_microvolt_per_K": {"900 K": -101}}, "gap_of_these_bands_eV": 0.23}, "structure": {"cell": {"a": 6.089}, "sites": [["Mg", "1a", 0, 0, 0], ["Hg", "3c", 0, 0.5, 0.5], ["Se", "4e", 0.2437, 0.2437, 0.2437]], "relaxed_in": "r²SCAN+rVV10", "starting_structure": "a calculated one, made by putting other elements into a structure from the Materials Project or the Crystallography Open Database and relaxing it with the learned potential PET-OMat"}, "ground_state": {"method": "r²SCAN+rVV10", "program": "dft", "energy_above_hull_meV_per_atom": 37, "magnetic_order": "none"}, "notes_on_the_results": {"notes": ["The undoped crystal's own electrons and holes change the coefficient by 10 μV/K or more up to 10¹⁸ per cm³ at 600 K and up to 10¹⁹ at 900 K, and the second set's often at heavier doping and lower temperature too. Those values hang on the gap, and on giving electrons and holes the same relaxation time. r²SCAN usually makes a gap too narrow. HSE06 gives these bands a gap of 0.65 eV.", "The bands have a gap of 0.23 eV, against a gap of 0.33 eV without spin–orbit coupling.", "Within 0.3 eV of their bottom, the conduction bands have minima at Γ (one valley).", "A null Seebeck coefficient at one doping is where the Fermi level would lie over 0.5 eV beyond the gap, which wasn't calculated.", "The highest power factor is sought among the dopings of 10¹⁷ to 10²¹ per cm³ that give the coefficient the carriers' own sign, and leave the Fermi level within 0.5 eV of the gap. At 900 K its coefficient is under 100 μV/K in size, so the carriers' own conduction of heat would leave a poor thermoelectric.", "The remaining notes are on the crystal's structure and ground state.", "In r²SCAN+rVV10, a gap as narrow as this crystal's is often half the real one, or less."]}, "run_times": {"this_property": ["r²SCAN single point, 2 runs (8 atoms): 5 s (54 k-points) and 7 s (256 k-points) on 4 vCPUs (AMD EPYC).", "r²SCAN single point with band energies, 3 runs (8 atoms, 5×5×5 k-mesh): from 6 s (bands at 2 k-points) to 10 s (bands at 36 k-points) on 4 vCPUs (AMD EPYC), summing to 25 s.", "r²SCAN+SOC single point with band energies, 3 runs (8 atoms, 5×5×5 k-mesh): from 12 s (bands at 19 k-points) to 24 s (bands at 57 k-points) on 16 vCPUs (AMD EPYC), summing to 51 s.", "r²SCAN+SOC single point with band energies (8 atoms, 5×5×5 k-mesh, bands at 8 k-points): 25 s on 4 vCPUs (AMD EPYC).", "BoltzTraP2, band interpolation and Boltzmann transport (8 atoms, 12 bands, 95 irreducible k-points): 9 s on 4 vCPUs (AMD EPYC).", "BoltzTraP2, band interpolation and search for valleys (8 atoms, 12 bands, 95 irreducible k-points): 8 s on 4 vCPUs (AMD EPYC).", "Together these used 19 vCPU-minutes."]}}